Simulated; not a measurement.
{"subject": "Diffusion of one Ta adatom on Co(10-10)", "series": ["Adatoms on Co(10-10), in which the adatom changes", "Ta adatoms on metals' hcp (10-10) faces, in which the substrate's metal changes"], "substrate": "The cell has Co₆₄ and one adatom, in 10.06 × 8.18 Å at 90°, and is 23.1 Å high. It was cut from the hcp crystal (a = 2.516 Å in RPBE, and r²SCAN+rVV10's c/a of 1.626), with close-packed rows along x, and its lowest 24 atoms are held. In RPBE the slab's moments of over 0.3 μB are all parallel. The clean slab was relaxed in each semilocal method, also from one random shake, which found nothing lower by over 0.02 eV. No other reconstruction was tried, whatever the real face does.", "method": {"RPBE": "Plane-wave PAW in the DFT code, with a cutoff of 420 eV (the middle of a smooth one), 3 × 4 k-points shifted off Γ, Gaussian smearing of 0.15 eV extrapolated to zero, and a dipole correction. Spin is collinear, with a free moment. Each site and saddle is converged to 0.03 eV/Å on DFT's own forces, and each saddle's DFT curvature along its path is negative or nearly zero, unless a doubt says otherwise. Forces had an SCF tolerance of 1e-6 eV an atom, which is looser than the default. Each energy had the default, and the program's search for lower electronic states. In a magnetic slab that search keeps the order of the slab's moments.", "r²SCAN+rVV10": "Converged in the same way at its own lattice constant (-2.1%), with a cutoff of 510 eV. RPBE's points didn't give its barriers, so it had a search of its own, from those paths.", "search": "The learned potential PET-OMat-S v1.0.0, corrected to this case's 30 RPBE points, proposed the structures. From 8 unlike places it found 2 sites and traced 4 paths between sites, and 5 exchanges with one surface atom, of which DFT followed the lowest if it came within about 0.6 eV of the hops. Every energy here is DFT's, but which sites a saddle joins, and the stability of each point in other directions, rest on that corrected potential.", "left_out": "The energies have no zero-point or thermal part, and no spin–orbit coupling. The cell is neutral, and the surface has no defects but those named."}, "known_errors": ["Against 87 measured barriers on flat faces, mostly of metals, r²SCAN+rVV10's median error is 26% (0.08 eV), more often too high than too low, which misses our mark of 20%. Between cases that share an adatom or a substrate and differ by over 0.1 eV, it has the right order in 169 of 186 pairs, with a mean error of 47% of the mean difference. The measurements have errors too, and those of different laboratories sometimes differ severalfold. On the 67 that all three have, the median errors are 25% in r²SCAN+rVV10, 26% in PBEsol and 19% in RPBE.", "Against 26 measured adsorption energies of metal atoms, nearly all on metals, r²SCAN+rVV10's median error is 26% (0.53 eV; always guessing the measured median gives 15%), and it binds too strongly in 21. That misses our mark of 10%.", "A harder search from other starts, begun on another potential, was made for 24 random cases of this sort. It changed none of 31 barriers by over 0.03 eV, and 2 more had a value in only one of the searches. Rearranged structures are only met by chance, and it met one over 0.1 eV below the usual search's lowest in 1 of those cases. In one its lowest site was 1.6 eV (20%) higher.", "In 15 random cases on flat metals, two more layers with a finer k-mesh and more vacuum changed barriers by a mean of 0.01 eV (2% of their mean size) and at most 0.03 eV, and adsorption energies by a mean of 0.04 eV (1% or less of their mean size) and at most 0.14 eV. In 1 case the larger cell gave no barrier. In one more the two cells' lowest sites were unlike structures, 2.8 eV apart.", "In 11 random cases on flat metals, a wider cell changed barriers by a mean of 0.01 eV (3% of their mean size) and at most 0.07 eV, and adsorption energies by a mean of 0.04 eV (1% of their mean size) and at most 0.11 eV. In one more the two cells' lowest sites were unlike structures, 1.1 eV apart."], "meanings": "An adsorption energy is from the clean slab and the free atom, and is negative where the atom binds. A barrier for hopping is the highest saddle on the lowest route that was found from the adatom's lowest site to a copy of it, less that site's energy. A structure counts as rearranged, and not as a site, if an atom of the slab has left its place, or if the adatom lies over 2 Å below where it would touch the slab from above (by covalent radii). In an exchange the adatom takes a surface atom's place, and that atom becomes the adatom. Its barrier also counts from the lowest site.", "energies_eV": {"barrier for hopping, in the easiest direction": {"RPBE": 0.168, "r²SCAN+rVV10": 0.094}, "barrier for hopping, in any other direction": {"RPBE": 1.369, "r²SCAN+rVV10": 1.541}, "barrier for exchange with a surface atom": {"RPBE": 0.995, "r²SCAN+rVV10": 0.961}, "adsorption energy": {"RPBE": -6.46, "r²SCAN+rVV10": -6.906}}, "rates_per_second": {"about": "At 25, 100, 250 and 400 °C, for crossing one copy of that saddle from the site that its barrier counts from, by transition-state theory with no tunnelling or recrossing. Every method takes RPBE's prefactors, which treat the adatom alone, on a held slab, as a quantum harmonic oscillator. The prefactors haven't been checked against measurements, and an error of 0.1 eV in a barrier changes a rate 49-fold at 25 °C and 5.6-fold at 400 °C.", "hopping, in the easiest direction": {"prefactor": "2.5e12, 2.5e12, 2.5e12, 2.5e12 (from vibrations of 1.9, 2.0 and 4.8 THz at the site, and 1.6 and 4.9 THz across the saddle)", "note": "The barrier is under 3 kT from 100 °C in r²SCAN+rVV10, and from 400 °C in RPBE. The motion is then no longer by separate hops, and the rate is only a scale.", "RPBE": "3.6e9, 1.3e10, 6.0e10, 1.4e11", "r²SCAN+rVV10": "6.5e10, 1.3e11, 3.1e11, 4.9e11"}, "hopping, in any other direction": {"prefactor": "1.3e12, 1.3e12, 1.3e12, 1.3e12 (from vibrations of 1.9, 2.0 and 4.8 THz at the site, and 2.9 and 4.8 THz across the saddle)", "RPBE": "9.7e-12, 4.4e-7, 8.7e-2, 7.6e1", "r²SCAN+rVV10": "1.2e-14, 2.1e-9, 1.9e-3, 3.9e0"}, "exchange with a surface atom": {"prefactor": "2.5e12, 2.5e12, 2.5e12, 2.5e12 (assumed to be that for hopping in the easiest direction, so these rates may be tenfold off or more)", "RPBE": "3.8e-5, 9.1e-2, 6.5e2, 8.9e4", "r²SCAN+rVV10": "1.4e-4, 2.6e-1, 1.4e3, 1.6e5"}}, "routes_in_RPBE": {"barrier for hopping, in the easiest direction": "The route runs along the close-packed rows. On the corrected potential the route has 2 moves, of 1.3 and 1.3 Å, and advances by (-2.5, 0.0) Å.", "barrier for hopping, in any other direction": "The route runs across the close-packed rows. On the corrected potential the route has 1 move, of 4.1 Å, and advances by (0.0, -4.1) Å.", "barrier for exchange with a surface atom": "On the corrected potential the Co atom that is pushed out ends 4.3 Å from where the adatom was, across the close-packed rows."}, "sites_and_saddles_in_RPBE": {"lowest site": {"place": "a long bridge, in the trough", "nearest_neighbours_A": "1 Co at 2.32, 1 Co at 2.33, 2 Co at 2.42", "height_over_the_clean_slab's_outermost_atom_A": 1.28, "most_displaced_atom_of_the_slab": "Co, by 0.08 Å", "adatom's_Bader_charge_e": 0.7, "adatom's_Hirshfeld_moment_muB_along_the_top_layer's": -0.78, "change_in_the_work_function_eV": -0.69, "atoms_around_the_adatom_A": "Ta 0.00 0.00 0.00; Co -1.33 0.00 -1.91; Co 1.34 0.00 -1.90; Co 0.00 -2.06 -1.27; Co 0.00 2.06 -1.27; Co -2.49 -2.04 -1.23; Co -2.49 2.04 -1.23; Co 2.50 -2.04 -1.23; Co 2.50 2.04 -1.23; Co 0.00 0.00 -4.09; Co -1.27 -2.04 -3.38; Co -1.27 2.04 -3.38; Co 1.28 -2.04 -3.38; Co 1.28 2.04 -3.38"}, "saddle of the hop in the easiest direction": {"energy_over_the_lowest_site_eV": 0.168, "place": "0.4 Å from a hollow of the trough", "nearest_neighbours_A": "1 Co at 2.20, 1 Co at 2.49, 1 Co at 2.50", "height_over_the_clean_slab's_outermost_atom_A": 1.28, "most_displaced_atom_of_the_slab": "Co, by 0.25 Å", "adatom's_Bader_charge_e": 0.69, "adatom's_Hirshfeld_moment_muB_along_the_top_layer's": -0.88, "change_in_the_work_function_eV": -0.6, "adatom's_rough_share_of_the_motion_along_the_path": 0.9, "atoms_around_the_adatom_A": "Ta 0.00 0.00 0.00; Co 0.47 0.00 -2.15; Co -0.81 -2.02 -1.22; Co -0.81 2.02 -1.22; Co -2.09 0.00 -1.82; Co 1.66 -1.98 -1.20; Co 1.66 1.99 -1.20; Co 2.94 0.00 -1.86; Co 0.44 -2.08 -3.37; Co 0.44 2.09 -3.37; Co -3.32 -2.05 -1.26; Co -3.32 2.05 -1.26"}, "saddle of the hop in another direction": {"energy_over_the_lowest_site_eV": 1.369, "place": "a short bridge, on a row", "nearest_neighbours_A": "2 Co at 2.16", "height_over_the_clean_slab's_outermost_atom_A": 1.57, "most_displaced_atom_of_the_slab": "Co, by 0.18 Å", "adatom's_Bader_charge_e": 0.63, "adatom's_Hirshfeld_moment_muB_along_the_top_layer's": -0.85, "change_in_the_work_function_eV": -0.87, "adatom's_rough_share_of_the_motion_along_the_path": 0.82, "atoms_around_the_adatom_A": "Ta 0.00 0.00 0.00; Co -1.43 0.00 -1.62; Co 1.43 0.00 -1.62; Co 0.00 -2.01 -2.04; Co 0.00 2.01 -2.04; Co 0.00 0.00 -3.67; Co -2.54 -2.06 -2.20; Co 2.54 -2.07 -2.20; Co -2.54 2.07 -2.20; Co 2.55 2.07 -2.20; Co -3.79 0.00 -1.61; Co 3.79 0.00 -1.61"}, "saddle of the exchange": {"energy_over_the_lowest_site_eV": 0.995, "nearest_neighbours_A": "2 Co at 2.32, 1 Co at 2.34, 2 Co at 2.76", "height_over_the_clean_slab's_outermost_atom_A": 0.89, "most_displaced_atom_of_the_slab": "Co, by 1.61 Å, with its neighbours 2 Co at 2.30, 1 Ta at 2.34 Å", "adatom's_Bader_charge_e": 0.8, "adatom's_Hirshfeld_moment_muB_along_the_top_layer's": -0.77, "change_in_the_work_function_eV": -0.47, "adatom's_rough_share_of_the_motion_along_the_path": 0.52, "atoms_around_the_adatom_A": "Ta 0.00 0.00 0.00; Co 1.36 1.04 -1.56; Co -1.36 1.04 -1.56; Co 0.00 -2.33 0.12; Co -2.39 -1.13 -0.79; Co 2.39 -1.12 -0.79; Co 0.00 2.98 -0.85; Co -1.24 -1.07 -2.91; Co 1.24 -1.07 -2.91; Co -1.32 -3.21 -1.54; Co 1.32 -3.21 -1.54; Co 0.00 0.95 -3.70; Co -2.51 3.02 -0.86; Co 2.51 3.02 -0.86; Co -3.78 0.92 -1.49; Co 3.79 0.92 -1.49"}, "end of the exchange": {"nearest_neighbours_A": "2 Co at 2.53, 4 Co at 2.58, 1 Co at 2.60, 1 Co at 2.63, 1 Co at 2.64", "height_over_the_clean_slab's_outermost_atom_A": 0.17, "most_displaced_atom_of_the_slab": "Co, by 2.62 Å, with its neighbours 1 Co at 2.32, 1 Co at 2.34, 1 Co at 2.37, 1 Ta at 2.60 Å", "place": "in the place of the atom that it pushed out", "adatom's_Bader_charge_e": 0.91, "adatom's_Hirshfeld_moment_muB_along_the_top_layer's": -0.74, "change_in_the_work_function_eV": -0.33, "atoms_around_the_adatom_A": "Ta 0.00 0.00 0.00; Co 1.32 2.00 -0.81; Co -1.32 2.00 -0.81; Co 1.26 -0.09 -2.25; Co 2.58 -0.07 -0.15; Co -2.58 -0.07 -0.15; Co -1.26 -0.09 -2.25; Co -0.07 -2.33 1.17; Co 1.32 -2.15 -0.75; Co -1.33 -2.15 -0.77; Co 0.00 1.95 -2.95; Co 0.00 -2.11 -2.96; Co 0.00 3.95 -0.18"}, "other site 1": {"energy_over_the_lowest_site_eV": 0.147, "place": "a hollow of the trough", "nearest_neighbours_A": "1 Co at 2.18", "height_over_the_clean_slab's_outermost_atom_A": 1.27, "most_displaced_atom_of_the_slab": "Co, by 0.29 Å", "adatom's_Bader_charge_e": 0.7, "adatom's_Hirshfeld_moment_muB_along_the_top_layer's": -0.9, "change_in_the_work_function_eV": -0.57, "atoms_around_the_adatom_A": "Ta 0.00 0.00 0.00; Co 0.01 0.00 -2.18; Co -1.23 -1.99 -1.19; Co 1.24 -1.99 -1.19; Co -1.23 1.99 -1.19; Co 1.24 1.99 -1.19; Co -2.50 0.00 -1.82; Co 2.51 0.00 -1.82; Co 0.01 -2.09 -3.36; Co 0.01 2.09 -3.36"}}, "in_the_other_searches": {"r²SCAN+rVV10": {"lowest site": {"place": "a hollow of the trough", "nearest_neighbours_A": "1 Co at 2.18, 4 Co at 2.59", "size_of_the_adatom's_moment_muB": 1.21}, "saddle of the easiest hop": {"place": "0.6 Å from a long bridge, in the trough", "nearest_neighbours_A": "1 Co at 2.22, 2 Co at 2.44, 1 Co at 2.55", "size_of_the_adatom's_moment_muB": 1.15}}}, "clean_surface": {"work_function_eV": {"RPBE": 4.54, "r²SCAN+rVV10": 4.82}, "top_layer's_d_band_centre_from_the_Fermi_level_eV": {"RPBE": {"Co": -1.37}}, "largest_Hirshfeld_moment_of_an_atom_muB": {"RPBE": 1.88, "r²SCAN+rVV10": 1.96}}, "free_atom": {"moment_muB": {"RPBE": 3.0, "r²SCAN+rVV10": 3.0}}, "run_times": ["r²SCAN+rVV10 relaxation of a bulk metal in the DFT code (2 atoms): 14 s on 8 vCPUs (AMD EPYC).", "r²SCAN+rVV10 relaxation of a clean slab (64 atoms): 392 s on 16 vCPUs (AMD EPYC).", "RPBE relaxation of a bulk metal in the DFT code (2 atoms): 13 s on 8 vCPUs (AMD EPYC).", "RPBE relaxation of a clean slab, 2 runs (64 atoms): 38 to 169 s each on 16 vCPUs (AMD EPYC).", "search for sites and paths on the learned potential PET-OMat-S v1.0.0 (65 atoms): 106 s on 8 vCPUs (AMD EPYC).", "RPBE single points that steer the search in the DFT code, 3 runs (65 atoms): 20 to 24 s each on one H100.", "search for sites and paths on the learned potential PET-OMat-S v1.0.0, corrected to the DFT points so far, 8 runs (65 atoms): 162 to 406 s each on 8 vCPUs (AMD EPYC, Intel Xeon).", "RPBE points that settle a minimum, and its search for lower states, in the DFT code, 3 runs (65 atoms): 32 to 39 s each on one H100.", "RPBE points that settle a saddle, and its search for lower states, in the DFT code, 3 runs (65 atoms): 46 to 79 s each on one H100.", "RPBE single point of a clean slab, with the search for lower states, in the DFT code (64 atoms): 175 s on 16 vCPUs (AMD EPYC).", "RPBE states of a free atom in the DFT code (1 atoms): 17 s on 8 vCPUs (AMD EPYC).", "RPBE single points for the adatom's vibrations in the DFT code, 3 runs (65 atoms): 28 to 44 s each on one H100.", "r²SCAN+rVV10 single point of a clean slab, with the search for lower states, in the DFT code (64 atoms): 408 s on 16 vCPUs (AMD EPYC).", "r²SCAN+rVV10 states of a free atom in the DFT code (1 atoms): 64 s on 8 vCPUs (AMD EPYC).", "r²SCAN+rVV10 points that settle a minimum, and its search for lower states, in the DFT code, 3 runs (65 atoms): 43 to 64 s each on one H100.", "r²SCAN+rVV10 points that settle a saddle, and its search for lower states, in the DFT code, 5 runs (65 atoms): 74 to 103 s each on one H100.", "r²SCAN+rVV10 single points that steer the search in the DFT code, 2 runs (65 atoms): 25 to 28 s each on one H100."]}